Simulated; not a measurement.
{"formula": "Sr2Mn12As7", "space_group": "P-6", "property": "band gap", "method": {"name": "HSE06, without phonons or spin–orbit coupling", "program": "dft", "known_error": "In our tests HSE06 closed several narrow gaps, of up to 0.3 eV, and an optical one of 0.75 eV. A zero can also be false where the real crystal has a lower symmetry."}, "notes": ["The run keeps the crystal's symmetry, so it could miss a gap that needs orbitals or charges to order.", "The remaining notes are on the crystal's structure and ground state.", "A non-collinear magnetic order, of which none was calculated, may be lower.", "r²SCAN can give a metal moments that are too large, or that the real one lacks, and can choose the wrong order.", "r²SCAN's large moments on Mn made several metals' volumes over 5% too large in our tests."], "caution": "The crystal's structure or ground state is in some doubt; see the notes after the results.", "values": {"band_gap_eV": 0.0}, "structure": {"cell": {"a": 10.269, "c": 4.018}, "sites": [["Sr", "1a", 0, 0, 0], ["Sr", "1d", "1/3", "2/3", 0.5], ["Mn", "3j", 0.0884, 0.3791, 0], ["Mn", "3j", 0.3884, 0.2163, 0], ["Mn", "3k", 0.0466, 0.7565, 0.5], ["Mn", "3k", 0.5431, 0.1209, 0.5], ["As", "1e", "2/3", "1/3", 0], ["As", "3j", 0.0826, 0.6269, 0], ["As", "3k", 0.2531, 0.0408, 0.5]], "relaxed_in": "r²SCAN", "starting_structure": "a guess, made by putting other elements into a known structure and scaling its cell"}, "ground_state": {"method": "r²SCAN", "program": "dft", "energy_above_hull_meV_per_atom": 96, "band_gap_eV": 0.0, "magnetic_order": "ferrimagnetic", "kind_of_order_is_decided_in_this_method": false}, "notes_on_the_results": {"notes": ["Neither spin has a gap at the Fermi level in HSE06.", "The remaining notes are on the crystal's structure and ground state.", "The magnetic order is undecided, since the lowest states are too close to rank with confidence.", "In its magnetic order, a distortion strains the crystal by up to 1.1% and shifts atoms by up to 0.08 Å, which is averaged out in the structure that is given."]}, "run_times": {"this_property": ["HSE06 single point with band energies (21 atoms, 48 k-points, bands at 13 k-points, spin-polarised): 5.6 min on 32 vCPUs (Intel Xeon).", "HSE06 single point (21 atoms, 48 k-points, spin-polarised): 5.3 min on 16 vCPUs (Intel Xeon).", "Together these used 4.4 vCPU-hours."]}}